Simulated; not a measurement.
{"formula": "U2Ta6O19", "space_group": "Cmcm", "property": "magnetic ordering temperature, exchange couplings and magnons", "method": {"name": "r²SCAN+U (U = 1 eV on uranium) fit to collinear orders' energies, with a classical Monte Carlo", "program": "The DFT code and UppASD 6.0.2", "known_error": "Our tests had too few crystals with such spins to give its error."}, "notes": ["These values belong to the calculated collinear order, which may well not be the real one, and another order would have others.", "The couplings are from the energies of collinear orders, with the relaxed crystal held. 12 runs were made, in cells of up to 108 atoms. The k-meshes have 8 to 15 points.", "The Curie–Weiss temperature is much rougher than an ordering temperature, and can have the wrong sign where couplings compete.", "With the same couplings, quantum spins S would have mean-field and Curie–Weiss temperatures (S + 1)/S times as large as these classical ones.", "With a U the couplings and magnons may still be too strong. Classical spins order too low, which can hide that in the temperature.", "The remaining notes are on the crystal's structure and ground state.", "The ground state's moments on uranium are the spins alone, without the orbital moments that spin–orbit coupling brings. The real moments on uranium, and their order, may be quite different, or they may vanish.", "An order of f orbitals can distort a crystal far more here than it really does.", "In our tests on UO₂, CeO₂ and CeF₃, the gap in r²SCAN+U was about 1 to 3 eV too narrow (against the measured gaps in Chen and Kaltsoyannis, J. Phys. Chem. C 126, 11426, 2022; Lukens et al., Chemical Science, 2023; and Itoh et al., Journal of Luminescence, 2009).", "With spin–orbit coupling a gap in r²SCAN+U is usually too narrow, so it needn't be nearer the real one than the gap without.", "r²SCAN+U can choose the wrong magnetic order, or give one to a crystal that really has none."], "caution": "Some of these results are doubtful; see the notes after them.", "values": {"curie_temperature_K": null}, "structure": {"cell": {"a": 10.651, "b": 6.525, "c": 19.944}, "sites": [["U", "8e", 0.1686, 0, 0], ["Ta", "8f", 0, 0.1682, 0.1558], ["Ta", "16h", 0.1804, 0.3219, 0.6555], ["O", "4c", 0, 0.1114, 0.25], ["O", "8f", 0, 0.1319, 0.0539], ["O", "8f", 0, 0.297, 0.6582], ["O", "8g", 0.2067, 0.6956, 0.25], ["O", "16h", 0.131, 0.3731, 0.1546], ["O", "16h", 0.1592, 0.0066, 0.6446], ["O", "16h", 0.1923, 0.3091, 0.5562]], "relaxed_in": "r²SCAN+U (U = 1 eV on uranium)", "starting_structure": "a measured one from the Crystallography Open Database"}, "ground_state": {"method": "r²SCAN+U", "program": "dft", "energy_above_hull_meV_per_atom": 0, "magnetic_order": "ferromagnetic", "kind_of_order_is_decided_in_this_method": false}, "notes_on_the_results": {"notes": ["Because of the f moments of U, none of the figures below is given as a value.", "They are fitted to E = −Σ J e·e over pairs of unit vectors, so a positive J favours parallel spins. There are 6 couplings, out to 10.0 Å, which take in those of longer bonds. Of the couplings, 1 is too small to tell from none, and taken as none. The fit has no separate term for one bond within that reach, at 7.45 Å, so its coupling is either missing or taken in by others. The fit misses the energies by 0.01 meV per spin, where those energies span 6.2 meV per spin. The spins are U 2.0 μB, by the orders' net moments. Spin–orbit coupling is left out, and the functional describes the f moments of U badly, so what follows may be far from the truth.", "The chief couplings in meV, each with the first atom's number of such neighbours: U–U +2.14 (1 at 3.59 Å), +2.03 (2 at 3.69 Å), +0.03 (4 at 6.25 Å), +0.01 (2 at 6.53 Å), 0.00 (2 at 9.97 Å).", "All of one atom's couplings add up to: U +6.33 meV.", "Cooled in UppASD, the model ends in another collinear order, 0.01 meV per spin below this order. That gain is 0.3% of the cooled state's energy. In that state the U–U pairs at 9.97 Å that are parallel in this order have a mean cosine of −1.00. The gain is under twice what the fit misses its own energies by, so it doesn't show which state is really lower.", "In a classical Monte Carlo (UppASD) the cooled state orders at 9.4 K, against 25 K in mean field. That state isn't the collinear order that was calculated. In one direction its order has next to no stiffness, since its layers or chains are hardly coupled or since couplings cancel, and a lone layer or chain of such spins never quite orders. So the Monte Carlo's figure is only an estimate: the temperature at which the order spreads across the finite sample that was simulated, or across one of its layers. Whether and where the real crystal orders would depend on its anisotropy and on quantum fluctuations, which are left out. The Curie–Weiss temperature is +24 K for these classical spins.", "The remaining notes are on the crystal's structure and ground state.", "The crystal's relaxation began in space group P6_3/mcm with 54 atoms in the primitive cell, and didn't keep that symmetry.", "The magnetic order is undecided, since the lowest states are too close to rank with confidence.", "The ground state's band edges weren't searched for again with spin–orbit coupling, so its gap with that may be too wide."]}, "run_times": {"this_property": ["r²SCAN+U single point, 12 runs (spin-polarised): from 1.9 min to 8.3 min (both of those: 108 atoms, 8 k-points) on 16 vCPUs, summing to 52 min.", "UppASD, classical Heisenberg Monte Carlo temperature scan with the model's ground state (4 spins and 22 couplings per cell, supercells of some thousands of spins): 42 s on 16 vCPUs (Intel Xeon).", "Together these used 14 vCPU-hours."]}}